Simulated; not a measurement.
{"formula": "ZrO2", "space_group": "P4_2/nmc", "property": "band gap under pressure", "method": {"name": "r²SCAN, from cells of slightly less and more volume with the shape and atoms relaxed, at 0 K", "program": "dft", "known_error": "In our tests of r²SCAN on nine mostly stiff crystals without moments, the gap's dE/d ln V was on average 1.0 eV from the measured one and its dE/dP 7 meV per GPa, though a soft crystal's error per GPa can be many times that."}, "notes": ["The remaining notes are on the crystal's structure and ground state.", "The gap in r²SCAN is typically 20 to 30% too narrow, by our tests."], "caution": "Some of these results are doubtful; see the notes after them.", "structure": {"origin_choice": 2, "cell": {"a": 3.601, "c": 5.228}, "sites": [["Zr", "2a", 0.75, 0.25, 0.75], ["O", "4d", 0.25, 0.25, 0.0532]], "relaxed_in": "r²SCAN", "starting_structure": "a calculated one from the Materials Project"}, "values": {"gap_slope_with_pressure_meV_per_GPa": 4.2, "gap_slope_with_log_volume_eV": -0.77, "least_direct_gap_slope_with_log_volume_eV": -1.05, "hydrostatic_bulk_modulus_GPa": 182}, "measured": ["Measured on ZrO2 (P21/c): bulk modulus 187 GPa (single crystal, average of single-crystal elastic constants from Brillouin scattering).", "Measured on ZrO2 (ZrO2 type, 7-coordinated, P21/c): bulk modulus 210 GPa."], "ground_state": {"method": "r²SCAN", "program": "dft", "energy_above_hull_meV_per_atom": 27, "band_gap_eV": 4.6, "magnetic_order": "none"}, "notes_on_the_results": {"notes": ["With 2% less and more volume (steps of 0.02 in ln V), and the shape and atoms relaxed, the pressure changes by +3.86 and −3.40 GPa, which is a bulk modulus of 182 GPa. Each 1% of volume changes a by 0.24% and c by 0.51%.", "The r²SCAN gap changes by +14 meV when squeezed and by −17 meV when stretched, so dE/d ln V is −0.77 eV and dE/dP is 4.2 meV per GPa.", "The least direct gap changes by +22 meV when squeezed and by −20 meV when stretched, so its dE/d ln V is −1.05 eV and its dE/dP is 5.8 meV per GPa.", "A slope of under 1 eV in the volume is within the method's error, so even its sign is unsure.", "The remaining notes are on the crystal's structure and ground state.", "The crystal lies 27 meV per atom above another structure of this formula, a measured one (COD 2300296) in space group P2_1/c."]}, "run_times": {"this_property": ["r²SCAN relaxation in a fixed cell, 5 runs (6 atoms, 500 k-points): from 4 s (1 step) to 11 s (4 steps) on 4 vCPUs (AMD EPYC), summing to 39 s.", "r²SCAN single point with band energies, 3 runs (6 atoms, 150 k-points, bands at 41 k-points): 3 to 4 s each on 4 vCPUs, summing to 10 s.", "Together these used 3.3 vCPU-minutes."]}}